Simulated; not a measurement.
{"formula": "Cd2Re2O7", "space_group": "R3m", "property": "sound speeds, the Debye temperature, and rough estimates of the thermal conductivity", "method": {"name": "Christoffel's equation for sound, starting from the crystal as relaxed in revTPSS", "program": "VASP 6.6.1", "in_general": "The elastic constants, from strained cells in the ground state's own method, give the speeds and the Debye temperature. Cahill's model gives the conductivity of a glass, and Slack's formula a rough one for the crystal, with no scattering calculated and the anharmonicity guessed from Poisson's ratio. In our test on 51 measured crystals, with r²SCAN's elastic constants, Slack's was typically off by a factor of 2.6, either way. The ground state's own program gives the stresses. Our own scripts fit the elastic constants to them, and apply the published formulas."}, "structure": {"cell": {"a": 7.238, "c": 17.805}, "sites": [["Cd", "3a", 0, 0, 0], ["Cd", "9b", 0.1615, 0.8385, 0.8232], ["Re", "3a", 0, 0, 0.4903], ["Re", "9b", 0.1681, 0.8319, 0.3248], ["O", "3a", 0, 0, 0.1261], ["O", "3a", 0, 0, 0.8754], ["O", "9b", 0.1319, 0.8681, 0.6889], ["O", "9b", 0.1336, 0.8664, 0.4344], ["O", "9b", 0.2099, 0.7901, 0.9763], ["O", "9b", 0.2146, 0.7854, 0.2248]], "relaxed_in": "revTPSS", "starting_structure": "a measured one from the Crystallography Open Database"}, "values": {"longitudinal_sound_speed_of_a_polycrystal_in_km/s": null, "shear_sound_speed_of_a_polycrystal_in_km/s": null, "Debye_mean_of_the_sound_speeds_in_km/s": null, "highest_sound_speed_in_any_direction_in_km/s": null, "lowest_sound_speed_in_any_direction_in_km/s": null, "acoustic_impedance_of_a_polycrystal_in_MRayl": null, "Debye_temperature_from_the_elastic_constants_in_K": null, "least_lattice_thermal_conductivity_at_300_K_by_Cahill's_model_in_W/(m_K)": null, "lattice_thermal_conductivity_at_300_K_by_Slack's_formula_in_W/(m_K)": null}, "notes_on_the_results": {"notes": ["Sound, from the elastic constants by VASP's revTPSS: not settled, since a strained cell's calculation failed."]}, "run_times": {"this_calculation": ["The learned potential PET-OMat, finite-difference Hessian to precondition DFT's relaxation, 3 runs (44 atoms): 16 to 17 s each on 4 vCPUs (AMD EPYC), summing to 50 s.", "VASP, revTPSS relaxation in a fixed cell for the elastic constants, 2 runs (44 atoms, 7×7×7 k-mesh): 4.8 h (10 steps) and 5.6 h (8 steps) on 32 vCPUs (AMD EPYC).", "VASP, revTPSS relaxation in a fixed cell for the elastic constants, unfinished (44 atoms, 7×7×7 k-mesh): 10 h on 32 vCPUs (AMD EPYC).", "Together these used 654 vCPU-hours."]}}